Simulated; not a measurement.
{"formula": "Mn3In2F8", "space_group": "C2/m", "property": "one free layer's structure and bands, and the energy to peel it off the crystal", "method": {"name": "r²SCAN+U+rVV10 (U = 1.7 eV on Mn), with HSE06 for the gap that is marked so", "program": "dft", "known_error": "Layers with moments or a Hubbard U are all but untested against measurement, and in our tests of r²SCAN+rVV10 on others its exfoliation energies lay within the wide scatter of measurements for three crystals and 35% under the one measurement for a fourth, the gaps of 11 monolayers were on average a fifth narrower than tunnelling spectra give on a substrate (which itself narrows them), and the ionisation energies of three dichalcogenides were within 0.15 eV of the usual values on a substrate, so that with the narrow gaps their affinities came out 0.4 to 0.6 eV too large, while wide-gap BN's ionisation energy was 1.5 eV too small. Those tests were all without HSE06."}, "notes": ["The gap is called direct or indirect in the zone of the layer's magnetic cell.", "The layer's gap and levels depend on the Hubbard U, and on the program: in our tests on three such layers, two programs' gaps differed by 0.03 to 0.5 eV.", "The layer's values leave out spin–orbit coupling.", "The free layer keeps the order of spins that it has within the crystal, and no other was tried.", "The layer was relaxed with about 14 Å of vacuum between its images, keeping its symmetry, and wasn't tested for distortions or unstable vibrations. Its cell is converged to about 0.3% by its stress, with any steps made between relaxations in fixed cells.", "The space group and the ground state are the bulk crystal's, as are the sizes of the errors in the later notes, though their warnings about the method hold for the layer too.", "The remaining notes are on the crystal's structure and ground state.", "In our tests on five chlorides and bromides, the gap in r²SCAN with a U was up to 1.5 eV too narrow. We have tested no fluoride, whose gap may be several eV too narrow.", "r²SCAN+U+rVV10 can choose the wrong magnetic order, or give one to a crystal that really has none."], "caution": "Some of these results are doubtful; see the notes after them.", "values": {"exfoliation_energy_meV_per_Å2": 11.3, "exfoliation_energy_meV_per_atom": 31, "layer_band_gap_eV": 3.89, "layer_gap_is_direct": true, "layer_valence_top_at": "Γ", "layer_conduction_bottom_at": "Γ", "layer_band_gap_hse06_eV": 4.6, "layer_ionisation_energy_eV": 5.92, "layer_electron_affinity_eV": 2.02, "layer_magnetic_order": "antiferromagnetic", "layer_thickness_between_outermost_nuclei_Å": 5.07, "layer_strain_when_freed_percent": {"least": -0.3, "greatest": -0.1}, "layer_spacing_in_the_crystal_Å": 6.59, "shortest_contact_between_layers_Å": 3.34}, "structure": {"free_layer": {"layer_group_in_its_standard_setting": "p2/m11", "cell": {"a": 5.511, "b": 12.724, "gamma": 90.0}, "columns": ["element", "x", "y", "height_Å", "moment_within_its_sphere_μB"], "atoms": [["Mn", 0.0, 0.0, 0.0, 4.25], ["Mn", 0.0, 0.5, 0.0, -4.25], ["Mn", 0.5, 0.129, 0.0, 4.25], ["Mn", 0.5, 0.371, 0.0, -4.25], ["Mn", 0.5, 0.629, 0.0, -4.25], ["Mn", 0.5, 0.871, 0.0, 4.25], ["In", 0.0063, 0.25, -2.534, 0.0], ["In", 0.0063, 0.75, -2.534, 0.0], ["In", 0.9937, 0.25, 2.534, 0.0], ["In", 0.9937, 0.75, 2.534, 0.0], ["F", 0.6504, 0.25, -1.173, 0.0], ["F", 0.6504, 0.75, -1.173, 0.0], ["F", 0.1704, 0.1235, -1.08, 0.05], ["F", 0.1704, 0.3765, -1.08, -0.05], ["F", 0.1704, 0.6235, -1.08, -0.05], ["F", 0.1704, 0.8765, -1.08, 0.05], ["F", 0.666, 0.0, -1.022, 0.09], ["F", 0.666, 0.5, -1.022, -0.09], ["F", 0.334, 0.0, 1.022, 0.09], ["F", 0.334, 0.5, 1.022, -0.09], ["F", 0.8296, 0.1235, 1.08, 0.05], ["F", 0.8296, 0.3765, 1.08, -0.05], ["F", 0.8296, 0.6235, 1.08, -0.05], ["F", 0.8296, 0.8765, 1.08, 0.05], ["F", 0.3496, 0.25, 1.173, 0.0], ["F", 0.3496, 0.75, 1.173, 0.0]], "relaxed_in": "r²SCAN+U+rVV10 (U = 1.7 eV on Mn)"}, "bulk_crystal": {"cell": {"a": 13.932, "b": 6.368, "c": 5.527, "beta": 108.97}, "sites": [["Mn", "2a", 0, 0, 0], ["Mn", "4h", 0, 0.2587, 0.5], ["In", "4i", 0.3064, 0, 0.8455], ["F", "4i", 0.0775, 0, 0.3972], ["F", "4i", 0.4095, 0, 0.5707], ["F", "8j", 0.0812, 0.2463, 0.8957]], "relaxed_in": "r²SCAN+U+rVV10 (U = 1.7 eV on Mn)", "starting_structure": "a calculated one from the Alexandria database"}}, "ground_state": {"method": "r²SCAN+U+rVV10", "program": "dft", "energy_above_hull_meV_per_atom": 88, "magnetic_order": "antiferromagnetic", "kind_of_order_is_decided_in_this_method": false}, "notes_on_the_results": {"notes": ["Where the edges lie is less sure than the gap, since other valleys may come close.", "In HSE06, by the DFT code, at the same positions and without spin–orbit coupling, the layer's gap is 4.60 eV. The crystal's gap in HSE06 is 3.72 eV.", "The cell given is the layer's magnetic one, with 2 times the area of its chemical cell.", "The shortest contact between the crystal's layers is In–F, which may be partly a chemical bond, unlike those in the van der Waals crystals of our tests.", "The remaining notes are on the crystal's structure and ground state.", "The magnetic order is undecided, since the lowest states are too close to rank with confidence.", "The gap depends on the order: in r²SCAN+U+rVV10 and on the same k-points, another state, with a net moment of 15.0 μB per formula unit, has a gap that is 0.15 eV narrower."]}, "run_times": {"this_property": ["r²SCAN+U+rVV10 single point, 5 runs (26 atoms, spin-polarised): from 12 s (40 k-points) to 24 s (8 k-points, cell with vacuum) on 16 vCPUs (AMD EPYC), summing to 83 s.", "r²SCAN+U+rVV10 relaxation in a fixed cell, 4 runs (26 atoms, 8 k-points, spin-polarised, cell with vacuum): from 17 s (3 steps) to 27 s (4 steps) on 16 vCPUs (AMD EPYC), summing to 91 s.", "r²SCAN+U+rVV10 single point with band energies, 2 runs (26 atoms, 8 k-points, spin-polarised, cell with vacuum): 33 s (bands at 20 k-points) and 57 s (bands at 32 k-points) on 16 vCPUs (AMD EPYC).", "HSE06 single point with band energies (26 atoms, 4 k-points, bands at 3 k-points, spin-polarised, cell with vacuum): 40 s on 32 vCPUs (AMD EPYC).", "HSE06 single point with band energies (26 atoms, 18 k-points, bands at 5 k-points, spin-polarised): 88 s on 16 vCPUs (AMD EPYC).", "Together these used 1.9 vCPU-hours."]}}